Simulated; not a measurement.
{"material": "amorphous In₇₄Hf₂₆ oxide", "nominal_atomic_percent": {"Hf": 9.89, "In": 28.14, "O": 61.98}, "how_its_cells_were_made": "The learned potential PET-MAD-S 1.6 cooled 6 melts of about 100 atoms (starting temperature 3900 to 4500 K) at 85 to 290 K/ps, with its pressure corrected to DFT's, to 45% of their starting temperature, and then to 300 K in a few ps. VASP, in r²SCAN+rVV10 without spin, then relaxed each glass's atoms and volume at 0 K. Springs kept the hot anions from pairing. So fast a quench leaves more disorder than a real glass has, and the composition may really crystallise or unmix.", "cell": "Number 2 of 5. One cell's values scatter about the glass's.", "atoms_in_the_cell": {"Hf": 10, "In": 28, "O": 62}, "structure": {"method": "A learned potential's quench, last relaxed in r²SCAN+rVV10 by our DFT code.", "cubic_cell_side_angstrom": 10.86, "positions_angstrom": {"Hf": [[2.64, 1.11, 7.2], [7.31, 10.19, 2.62], [7.48, 8.84, 10.48], [6.39, 6.36, 7.1], [4.7, 9.07, 8.86], [1.08, 9.2, 7.87], [9.95, 1.71, 7.14], [3.11, 6.29, 6.9], [9.75, 2.44, 3.08], [4.36, 8.78, 1.58]], "In": [[8.42, 3.66, 9.32], [10.15, 0.37, 10.6], [6.41, 1.02, 7.43], [9.59, 6.72, 8.94], [1.02, 8.42, 0.06], [1.36, 3.28, 1.56], [4.02, 0.9, 3.82], [8.61, 4.6, 5.6], [3.31, 0.97, 10.52], [1.48, 3.59, 5.11], [10.03, 10.4, 5.23], [4.72, 3.85, 5.4], [9.85, 8.18, 2.58], [6.77, 6.68, 3.59], [0.9, 3.56, 8.96], [7.98, 9.03, 7.24], [6.41, 5.88, 10.81], [4.61, 3.95, 1.64], [5.17, 3.54, 8.95], [2.77, 5.94, 10.02], [6.55, 1.08, 0.02], [1.26, 0.3, 2.38], [10.62, 6.93, 5.65], [6.94, 2.11, 4.14], [9.21, 5.44, 1.27], [5.39, 9.15, 5.25], [1.88, 6.41, 2.48], [2.32, 8.87, 4.46]], "O": [[8.98, 8.84, 9.1], [8.82, 9.53, 3.87], [6.52, 7.84, 8.51], [7.76, 4.12, 0.44], [10.13, 4.81, 9.53], [4.55, 4.9, 10.48], [0.9, 10.33, 4.19], [0.77, 10.11, 9.68], [3.64, 7.33, 8.71], [0.08, 6.83, 1.21], [3.66, 9.79, 10.58], [2.94, 5.06, 5.26], [7.13, 7.92, 5.66], [0.63, 0.12, 6.98], [2.08, 1.75, 9.07], [3.22, 2.19, 5.47], [5.59, 7.95, 0.07], [5.03, 2.79, 3.41], [0.07, 9.68, 1.42], [8.48, 0.23, 7.0], [10.67, 1.58, 1.36], [6.92, 2.2, 9.11], [8.86, 3.33, 7.2], [10.0, 1.96, 9.19], [2.75, 7.42, 0.71], [8.78, 6.43, 3.19], [6.53, 5.29, 5.24], [4.72, 7.36, 6.29], [6.23, 10.29, 9.57], [8.24, 10.76, 0.3], [0.7, 7.5, 9.03], [0.98, 2.64, 6.94], [3.2, 10.19, 2.62], [9.69, 1.64, 5.03], [1.8, 4.24, 10.69], [0.64, 7.52, 3.84], [5.7, 10.49, 1.42], [4.91, 2.35, 0.13], [8.08, 1.25, 2.59], [5.8, 9.94, 7.14], [3.42, 7.64, 3.2], [6.82, 5.05, 8.75], [2.97, 10.01, 7.94], [5.86, 8.57, 3.18], [2.65, 1.63, 1.51], [0.94, 2.34, 3.56], [8.31, 6.8, 10.64], [6.3, 2.56, 6.03], [2.08, 5.11, 8.15], [6.09, 0.15, 4.21], [8.71, 6.32, 7.0], [10.45, 4.16, 2.25], [4.76, 4.91, 7.29], [8.29, 3.65, 3.8], [1.77, 7.78, 6.36], [4.43, 1.72, 8.04], [2.77, 4.56, 2.48], [10.7, 4.93, 5.38], [10.15, 8.73, 6.57], [7.99, 8.58, 1.56], [5.83, 5.63, 2.02], [3.58, 10.32, 5.35]]}}, "density": {"method": "The volume that VASP's r²SCAN+rVV10 gave after the learned potential's quench.", "known_error": "It was 4% from the measured density (root mean square) in 45 oxide glasses and dense films.", "g_per_cm3": 7.77}, "thermal_conductivity": {"method": "Calculated by the harmonic theory of Allen and Feldman, in r²SCAN+rVV10 without spin, by our plane-wave PAW DFT code. That relaxed the cell's atoms again at its volume, to 0.003 eV/Å, and found its force constants by perturbation theory, at 500 eV and Γ. They were interpolated to 4×4×4 wavevectors, with the long-ranged forces of the Born charges. A mode's diffusivity sums its couplings to the others by the heat flux, and we gave that sum's delta function a Gaussian's standard deviation of 1 meV, which is four spacings of the lower half of the modes. The modes have Bose–Einstein statistics, and the structure is frozen at every temperature. Anharmonicity, the long free paths of sound waves, any electrons' heat and a film's interfaces are left out.", "known_error": "It usually reads low, and it failed its check on films. For about 55 bulk oxide glasses at room temperature, it gave a median 0.8 of the measured value, and 0.65 to 1.1 for eight in ten. About a quarter of those were measured as diffusivities, which we multiplied by our own heat capacities. For 19 oxide and nitride films the median was 0.8 too, but that range was 0.5 to 1.6, and it predicted the changes between one laboratory's films no better than assuming none. In–Zn and In–Ga–Zn oxides read 0.45 to 0.75, and no oxide of Hf or Zr could be checked. Other temperatures are nearly unchecked, and the cold values can be much lower still, as Si₃N₄'s was at 100 K.", "at_300_k_w_per_m_k": 0.811, "along_x_y_and_z_at_300_k_w_per_m_k": [0.806, 0.87, 0.756], "by_temperature_w_per_m_k": {"100 K": 0.444, "150 K": 0.588, "200 K": 0.691, "250 K": 0.762, "300 K": 0.811, "400 K": 0.87, "500 K": 0.901, "600 K": 0.92}}, "dielectric_response": {"method": "Perturbation theory in r²SCAN+rVV10 by our DFT code, on a shifted 2×2×2 mesh, with the ions' part from the harmonic modes at Γ. One soft mode can dominate that part in a cell.", "known_error": "These weren't themselves checked against measurements. In 356 oxide cells both constants were a median 2% above those of a method in VASP, whose static constant erred by about 25% against measured oxides. That one was 1.6 to 1.8 times too high for five of nine films with much La or Zr, and only 0.4 to 0.6 of the four highest measured constants, those of Nb₂O₅, SrTa₂O₆, LaLuO₃ and a bismuth borate.", "electronic_dielectric_constant": 4.49, "static_dielectric_constant": 17.9, "mean_born_charges_e": {"Hf": 4.97, "In": 3.31, "O": -2.29}}, "notes_on_the_results": {"remarks": ["1 of the 6 melts showed Bragg peaks at first, and ended amorphous only when cooled again, faster.", "One melt gave no relaxation. The relaxation stalled."]}, "run_times": ["r²SCAN+rVV10 relaxation, perturbation theory with a field and Allen–Feldman sums in our DFT code (100 atoms): 755 s on 16 vCPUs (AMD EPYC)."]}